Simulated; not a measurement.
{"formula": "CaZr2TeO8", "space_group": "Cmmm", "property": "lattice thermal conductivity", "of": {"temperature_K": 600}, "method": {"name": "the phonons' Boltzmann equation with three-phonon, four-phonon and isotope scattering, and wave-like tunnelling between branches, on forces from r²SCAN", "program": "The DFT code, phono3py 4.13 and FourPhonon 1.3, with our own scripts for the force constants", "known_error": "In our test of r²SCAN near 300 K on 7 crystals with such strongly damped phonons, it was typically a factor of 1.4 from the measured value, and mostly too low."}, "notes": ["The crystal is taken as perfectly ordered, and any mixing of its elements on one kind of site, as in a solid solution, would usually lower the conductivity, and greatly if their masses differ widely.", "The conductivity is a mean over directions, for the perfect lattice as it is at 0 K, whether or not that survives to this temperature.", "The force constants were fitted to the forces in 118 randomly displaced supercells, with Born charges found by perturbation theory with r²SCAN.", "The strongest bonds set the cubic forces' share, which says little of a loosely held atom.", "The carriers' medians are weighted by the heat that each mode carries, and that of the free path needn't be the product of the other two. These medians follow whichever modes still carry the heat, so more scattering can raise them.", "Branches are counted from the lowest at each wavevector.", "The phonons' mesh has 686 wavevectors, and a listed mode's share of the heat is that of all its equivalent wavevectors together. The modes nearest Γ also stand for the longer waves that the mesh misses, so their shares, and those of the lowest frequencies, depend on the mesh. The four-phonon rates are sampled at random, so the lifetime and share of a mode that is scattered mostly that way can be far off.", "Tunnelling between branches is in the conductivity, and is left out of the shares of the heat and of the medians.", "An element's sites are numbered in the order in which the structure lists them.", "Wavevectors q are in the reciprocal axes of the conventional cell.", "The values leave out spin–orbit coupling.", "The remaining notes are on the crystal's structure and ground state.", "The gap in r²SCAN is typically 20 to 30% too narrow, by our tests."], "caution": "Some of these results are doubtful; see the notes after them.", "values": {"conductivity_W_per_m_K": 5.1, "conductivity_by_axis_W_per_m_K": {"a": 6.0, "b": 4.3, "c": 5.1}, "isotopically_pure_conductivity_W_per_m_K": 5.2, "conductivity_in_100_nm_grains_W_per_m_K": 4.0, "conductivity_by_axis_within_one_100_nm_grain_W_per_m_K": {"a": 4.7, "b": 3.6, "c": 3.9}, "frequency_below_which_heat_is_carried_in_100_nm_grains_cm-1": {"50%": 95, "90%": 344}, "percent_of_heat_by_the_lowest_three_branches_in_100_nm_grains": 59, "lattice_thermal_diffusivity_mm2_per_s": 1.7, "isochoric_heat_capacity_MJ_per_m3_K": 2.98, "heat_carriers": {"median_free_path_nm": 18, "median_speed_km_per_s": 3.8, "median_lifetime_ps": 4.4, "percent_of_heat_capacity_that_carries_half_the_heat": 0.9}, "frequency_below_which_heat_is_carried_cm-1": {"50%": 82, "90%": 276}, "percent_of_heat_by_frequency_cm-1": {"0 to 50": 22, "50 to 100": 41, "100 to 150": 13, "150 to 200": 9, "200 to 250": 4, "250 to 300": 2, "300 to 350": 2, "350 to 400": 1, "400 to 450": 1, "450 to 500": 1, "over 500": 5}, "percent_of_heat_by_branch": {"1": 26, "2": 24, "3": 18, "4": 2, "5": 3, "6": 4, "7 to 36": 23}, "modes_that_carry_the_most_heat": [{"branch": 2, "at": "q = (1/7, 0, 0)", "equivalent_wavevectors": 2, "frequency_cm-1": 30, "speed_km_per_s": 4.2, "lifetime_ps": 53, "percent_of_heat": 3.0}, {"branch": 3, "at": "q = (1/7, 1/7, 0)", "equivalent_wavevectors": 4, "frequency_cm-1": 67, "speed_km_per_s": 7.2, "lifetime_ps": 10, "percent_of_heat": 2.8}, {"branch": 2, "at": "q = (0, 0, 1/7)", "equivalent_wavevectors": 2, "frequency_cm-1": 30, "speed_km_per_s": 4.1, "lifetime_ps": 50, "percent_of_heat": 2.8}, {"branch": 3, "at": "q = (1/7, 1/7, 1/7)", "equivalent_wavevectors": 8, "frequency_cm-1": 88, "speed_km_per_s": 7.3, "lifetime_ps": 5.3, "percent_of_heat": 2.8}, {"branch": 3, "at": "q = (0, 0, 1/7)", "equivalent_wavevectors": 2, "frequency_cm-1": 61, "speed_km_per_s": 8.3, "lifetime_ps": 12, "percent_of_heat": 2.7}, {"branch": 3, "at": "q = (1/7, 0, 1/7)", "equivalent_wavevectors": 4, "frequency_cm-1": 82, "speed_km_per_s": 7.9, "lifetime_ps": 7.1, "percent_of_heat": 2.4}, {"branch": 1, "at": "q = (0, 1/7, 0)", "equivalent_wavevectors": 2, "frequency_cm-1": 19, "speed_km_per_s": 2.8, "lifetime_ps": 92, "percent_of_heat": 2.2}, {"branch": 1, "at": "q = (0, 1/7, 1/7)", "equivalent_wavevectors": 4, "frequency_cm-1": 35, "speed_km_per_s": 3.7, "lifetime_ps": 29, "percent_of_heat": 2.1}], "heat_capacity_weighted_anharmonic_linewidth_percent_of_frequency": 4.9, "cubic_forces_at_classical_thermal_displacements_percent_of_harmonic": 19, "four_phonon_percent_of_heat_carrying_phonons_scattering": 17, "tunnelling_percent_of_conductivity": 12}, "structure": {"cell": {"a": 6.759, "b": 6.889, "c": 6.605}, "sites": [["Ca", "2a", 0, 0, 0], ["Zr", "4l", 0, 0.5, 0.2442], ["Te", "2d", 0, 0, 0.5], ["O", "4i", 0, 0.3204, 0], ["O", "4j", 0, 0.285, 0.5], ["O", "8o", 0.195, 0, 0.2894]], "relaxed_in": "r²SCAN", "starting_structure": "a calculated one from the Alexandria database"}, "ground_state": {"method": "r²SCAN", "program": "dft", "energy_above_hull_meV_per_atom": 63, "magnetic_order": "none"}, "notes_on_the_results": {"notes": ["The conductivity would be 24% higher without four-phonon scattering, and unchanged in the relaxation-time approximation.", "Our own correction for the longest sound waves, which phono3py's mesh samples poorly, gives 12% of the conductivity.", "The grains' walls are taken to scatter every phonon. The conductivity in grains includes 0.64 W/(m K) of tunnelling, which was calculated again with the walls' scattering added to the modes' widths. The values by axis within one grain include tunnelling.", "Tunnelling isn't calculated again for the mean values without four-phonon scattering and with one isotope of each element, but is held at 0.63 W/(m K).", "By the fitted force constants, the lowest optical mode at Γ is 102 cm⁻¹, with 100% of its kinetic energy on O (42% on O3 and 35% on O1); and the lowest mode of the waves that double the cell, at q = (1, 0, 1/2), is 66 cm⁻¹, moving the atoms mostly along b, with 68% of its kinetic energy on Zr, 18% on O and 15% on Ca. A mode can be low because its atoms are heavy, so these shares needn't show which atom is held most loosely.", "At 600 K its phonons are strongly damped. Heat then also shifts their frequencies, which is left out, and can change the value by a third or more.", "A separate calculation of its harmonic spectrum, by frozen waves, found no imaginary mode at its own wavevectors."]}, "run_times": {"this_property": ["Drawing of randomly displaced supercells: 1 s on 4 vCPUs (AMD EPYC).", "r²SCAN single point, 44 runs: from 5 s (60 atoms, 6 k-points) to 22 s (60 atoms, 12 k-points) on 16 vCPUs (Intel Xeon), summing to 7.3 min.", "r²SCAN single point, 78 runs: from 7 s (36 atoms, 6 k-points) to 30 s (48 atoms, 2×2×2 k-mesh) on 4 vCPUs, summing to 22 min.", "r²SCAN DFPT permittivity and Born charges with their ground state (12 atoms, 72 k-points, further k-points of its own for the field's response): 7 s on 16 vCPUs (AMD EPYC).", "phono3py and FourPhonon, phonon Boltzmann transport with three-phonon scattering and randomly sampled four-phonon processes, after a fit of force constants to given forces (12 atoms, 686 three-phonon q-points): 3.9 min on 16 vCPUs (Intel Xeon).", "Together these used 4.4 vCPU-hours."]}}